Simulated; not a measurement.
{"formula": "ScPO4", "space_group": "I4_1/amd", "property": "relaxed structure and ground state", "method": {"name": "r²SCANh", "program": "dft", "in_general": "The crystal is relaxed with density functional theory in a plane-wave PAW code, using r²SCANh, a hybrid of r²SCAN with a tenth of exact exchange, with spin. DFT starts from a learned potential's guess (PET-MAD or PET-OMat) where that lies near the starting structure, and from the starting structure too where the guess goes far. A few collinear magnetic orders are tried wherever a moment survives, and the relaxation keeps the starting symmetry unless such an order lowers it. All this is at 0 K, for perfectly ordered crystals, without zero-point energy, spin–orbit coupling, a Hubbard U or long-range dispersion forces. Here r²SCAN relaxes each crystal first and searches its magnetic orders. r²SCANh then relaxes it again on a coarser k-mesh, and its energy is corrected to the usual mesh by the change that r²SCAN shows between the two. That leaves an error of about 2 meV per atom in an insulator, and up to 20 in a metal. Where both functionals give a crystal no moments and a gap of over 0.15 eV, and r²SCAN shows that the coarser mesh displaces its structure, that is corrected in the same way."}, "values": {"volume_Å3_per_atom": 10.42, "density_g_per_cm3": 3.72, "formation_energy_eV_per_atom": -3.204, "band_gap_eV": 6.28, "least_direct_gap_eV": 6.55, "magnetic_order": "none"}, "structure": {"origin_choice": 2, "cell": {"a": 6.576, "c": 5.781}, "sites": [["Sc", "4a", 0, 0.75, 0.125], ["P", "4b", 0, 0.25, 0.375], ["O", "16h", 0, 0.0699, 0.2067]], "relaxed_in": "r²SCANh", "starting_structure": "a measured one from the Crystallography Open Database", "before_relaxation": {"space_group": "I4_1/amd", "origin_choice": 2, "cell": {"a": 6.589, "c": 5.806}, "sites": [["Sc", "4a", 0, 0.75, 0.125], ["P", "4b", 0, 0.25, 0.375], ["O", "16h", 0, 0.07, 0.2067]]}}, "measured": ["Measured at an unlisted temperature: a = 6.589 Å and c = 5.806 Å (Bernhard et al., American Mineralogist 83, 625, 1998; COD 9001949). The relaxed volume is 0.8% smaller. In the measured cell, the relaxed fractional coordinates put every atom within 0.01 Å of its measured place."], "notes_on_the_results": {"notes": ["Relaxed ScPO₄: space group I4_1/amd, 12 atoms in the primitive cell, 10.42 Å³ per atom, 3.72 g/cm³", "Neighbours: Sc has 8 O (4 at 2.16 and 4 at 2.25 Å) [distorted ScO₈ triangular dodecahedron]. P has 4 O at 1.53 Å. O has 1 P at 1.53 Å and 2 Sc at 2.16 and 2.25 Å. The shortest Sc–Sc distance is 3.59 Å.", "Formation energy: −3.204 eV per atom, from hcp Sc (space group P6_3/mmc, ferromagnetic in the lowest state that our search found in r²SCANh, unlike the real metal; the moments lower it by about 75 meV per atom), black P (space group Cmce; measured enthalpies usually start from red P or else from white P, which lies higher) and O₂ molecules.", "Magnetism: no moments.", "r²SCAN had relaxed the crystal to 10.49 Å³ per atom.", "Band gap (r²SCANh): 6.28 eV, indirect, from Γ to a point near k = (0.57, 0.43, 0.43). The least direct gap is 6.55 eV, at Γ. On this structure r²SCAN's gap is 5.22 eV, and its least direct gap is 5.45 eV. Here k is in the reciprocal axes of the conventional cell."]}, "run_times": {"this_calculation": ["r²SCAN single point, 4 runs (12 atoms): from 4 s (3×3×3 k-mesh) to 9 s (72 k-points, spin-polarised) on 4 vCPUs (AMD EPYC), summing to 28 s.", "r²SCAN relaxation (12 atoms, 72 k-points, 6 steps): 7 s on 4 vCPUs (AMD EPYC).", "r²SCANh relaxation (12 atoms, 3×3×3 k-mesh, 6 steps): 16 s on 16 vCPUs (Intel Xeon).", "r²SCAN single point with band energies, 3 runs (12 atoms, 72 k-points): from 4 s (bands at 18 k-points) to 6 s (bands at 60 k-points) on 4 vCPUs (AMD EPYC), summing to 15 s.", "r²SCANh single point with band energies (12 atoms, 45 k-points, bands at 3 k-points): 9 s on 16 vCPUs (Intel Xeon).", "Together these used 10 vCPU-minutes."]}}